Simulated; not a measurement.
{"what": "Modifying a surface, as before an etch: added H, on 4H-SiC(0001), with one H on each top Si atom", "coverage": "12 H atoms in the cell, which is 12.2 per nm², or 1 for each (1×1) cell of the unreconstructed face", "series": "The coverage changes, through 2, 4, 6, 8 and 12 in the cell.", "method": "Plane-wave PAW DFT in our DFT code, with a smooth cutoff centred on 570 eV, a Γ-centred 3×3 mesh, a dipole correction, and Gaussian smearing of 0.02 eV, extrapolated to zero. Slabs and gases were relaxed in r²SCAN+rVV10. RPBE, rev-vdW-DF2 and HSE06 are single points on the r²SCAN+rVV10 structures and lattice, and of those only rev-vdW-DF2 has dispersion. The cell keeps the untreated lattice, so a modified layer can be strained. Energies have no zero-point, thermal or spin–orbit terms, and none is a barrier. Each slab's energy had a search for lower electronic states, spin-polarised ones included (a lighter one in HSE06). Each gas is the lowest of a few shapes, in each functional's own lowest spin, which needn't be the measured ground state.", "starting_surface": "C₄₈H₂₄Si₄₈, over 98.3 Å². The slab was cut from the bulk crystal, with 4 bilayers and an H-capped back. The lowest bilayer and its H are held. It ends on a hexagonally stacked bilayer, which is one of this polytype's two sorts of terrace.", "search": "Basin hopping with short anneals, on the learned potentials PET-MAD-XS and PET-MAD-S (1.6), which have no spin, tried 19,524 structures, with the added atoms on the surface, in its bonds and beneath it. From the lowest, 400 more were tried on another learned potential. In at least one round the lowest there didn't count, as part of its layer had come off or stood too high. The lowest structures at a neighbouring coverage (after a further search) were also tried here, first on a learned potential. The structure shown was missed by this coverage's own search, and found by a further search from a neighbouring coverage's lowest. The surface's own atoms could move, but none was added or lost. A structure didn't count if a molecule had come off (but for a hydride that hydrogen bonds hold), if two like added atoms had bonded, if one lay among the held atoms, or if it stood over 6 Å above the starting top. DFT calculated 24 of them and relaxed 18, with PET-MAD-S choosing the optimiser's steps. The lowest in this cell needn't be the real surface's form, nor one that it can reach.", "known_errors": "This kind's check against measurements passed for structures, and missed for energies and levels. In r²SCAN+rVV10, 25 bond lengths of adatoms on metals, Si and Ge were off by a mean 1.3% (0.03 Å), and the commonest site was right in all 30 layers, though for I on Ni(100) the lowest structure was a rebuilt one, and not the measured overlayer. It overbound H, O, Cl and I on metals by a mean 12% of the bond to the free atom (0.41 eV in 14 cases, against a mark of 8%), and by 28% in the four with a halogen. On those 14, rev-vdW-DF2 erred by 12% and RPBE by 5%. They take the lowest calculated coverage, which can be below the measured one. In r²SCAN+rVV10, eight changes of a work function, ionisation energy or electron affinity were off by a mean 38% (0.51 eV, against a mark of 25%), and 11 of 12 measured signs were right. The largest error was 87% (2.6 eV), for O on diamond, where the search found a rebuilt layer that the real surface needn't have. No binding energy was checked on a semiconductor. Against nine measured enthalpies of reactions among main-group gases, the bare electronic energies were off by a mean 2% (0.16 eV) in r²SCAN+rVV10, 8% in RPBE, 5% in rev-vdW-DF2 and 2% in HSE06. Against four of tungsten's fluorides, which also lack spin–orbit coupling, r²SCAN+rVV10 overbound by a mean 7% (0.9 eV). Removal energies haven't been checked against measurements, and aren't etch rates. They can jump by several eV between coverages, with how well the hole heals. Of about 1,600 whose remaining atoms another calculation also reached, a fifth were over 10% lower with the rest in its lowest known form. RPBE's removal energies can be far below the others'. In one test each on Si, TiN and HfO₂, relaxing the slabs in RPBE at its own volume raised them by 1, 5 and 19% (up to 0.65 eV), which closed under a fifth of that difference. A second search, twice as hard and from another seed, ended over 0.05 eV a cell above or below the first in 3 of 78 plain overlayers, and in 33 of 76 rebuilt layers. Those 33 differed by a median 3% of the mean reaction energy (0.04 eV), and four by over 10%. On the same structures and one k-point, VASP differed from our DFT code by a mean 0.7% in both 173 reaction energies (0.01 eV) and 100 removal energies (0.03 eV). Lower structures can still have been missed. A rebuilt layer's shift of levels depends on the structure that its search ended in, which all the methods share. In 76 such layers a second search moved it by a mean 22% (0.24 eV) in r²SCAN+rVV10, and by up to 2 eV, with a change of sign. It moved 78 plain overlayers' shifts by a mean 4%, and seven of those by 0.05 to 0.5 eV.", "lowest_structure_in_r²SCAN+rVV10": "Back bonds broken in the cell: 12. Added atoms that lie beneath a neighbour: 0. Atoms other than H, N, O, S and halogens that lie over 1.2 Å from the starting places that they best match: 2 C (up to 5.2 Å; 2 lifted by over 1.5 Å, and at most 3.1) and 3 Si (up to 5.0 Å; 3 lifted by over 1.5 Å, and at most 3.6). New bonds among the surface's own atoms: 5 Si–Si and 1 C–Si.", "reaction_energies_eV (negative is downhill)": [{"reaction": "1/2 H₂(g) → H(surface)", "mean_from_the_starting_surface": {"r²SCAN+rVV10": 0.18, "RPBE": 0.16, "rev-vdW-DF2": 0.18, "HSE06": 0.16}, "methods_on_its_sign": "they agree", "mean_from_8_to_12_in_the_cell": {"r²SCAN+rVV10": 0.23, "RPBE": 0.18, "rev-vdW-DF2": 0.22, "HSE06": 0.21}}, {"reaction": "H(g) → H(surface)", "mean_from_the_starting_surface": {"r²SCAN+rVV10": -2.15, "RPBE": -2.13, "rev-vdW-DF2": -2.25, "HSE06": -2.11}, "methods_on_its_sign": "they agree"}], "taking_off_an_atom": {"about": "The energy to take one atom of the surface into the gas, alone or with ligands from within 5 Å. PET-MAD-S ranked up to 12 unlike atoms that have enough within that reach, mostly with only their own and the nearest others, and DFT relaxed what the easiest of those left behind. That had no further search, so each value is an upper bound on its reaction's energy in this cell. A lone atom was taken from a modified site. Bonds and moves are net changes, since a like atom can drop into the hole. Only these products were tried.", "from_this_surface": [{"leaves_as": "SiH₃(g)", "its_unpaired_electrons_in_r²SCAN+rVV10": 1, "energy_eV": {"r²SCAN+rVV10": 3.14, "RPBE": 2.76, "rev-vdW-DF2": 3.19, "HSE06": 3.07}, "methods_on_the_sign": "they agree", "bonds_cut": {"Si–Si": 1}, "its_ligands": "It had 3 of its 3 ligands already.", "atoms_tried": 9, "largest_move_of_the_rest_Å": 0.44}, {"leaves_as": "SiH₄(g)", "its_unpaired_electrons_in_r²SCAN+rVV10": 0, "energy_eV": {"r²SCAN+rVV10": 0.55, "RPBE": 0.05, "rev-vdW-DF2": 0.49, "HSE06": 0.32}, "methods_on_the_sign": "they agree", "bonds_cut": {"Si–Si": 1, "Si–H": 1}, "net_bonds_gained_by_the_rest": {"Si–Si": 1}, "its_ligands": "It had 3 of its 4 ligands, and took 1 from other atoms.", "atoms_tried": 9, "largest_move_of_the_rest_Å": 1.27}, {"leaves_as": "CH₄(g)", "its_unpaired_electrons_in_r²SCAN+rVV10": 0, "energy_eV": {"r²SCAN+rVV10": 1.82, "RPBE": 1.2, "rev-vdW-DF2": 1.61, "HSE06": 1.6}, "methods_on_the_sign": "they agree", "bonds_cut": {"C–Si": 1, "Si–H": 1}, "net_bonds_gained_by_the_rest": {"Si–H": 1}, "its_ligands": "It had 3 of its 4 ligands, and took 1 from other atoms.", "atoms_tried": 2, "largest_move_of_the_rest_Å": 2.56, "with_the_rest_in_its_lowest_known_form": {"about": "Another calculation reached a lower structure of the remaining atoms, by taking CH₄ off the surface with added H (12 in the cell), in another structure of that surface. Getting there from this one may take several hops, which weren't calculated.", "energy_eV": {"r²SCAN+rVV10": 0.41, "RPBE": -0.11, "rev-vdW-DF2": 0.31, "HSE06": 0.16}}}], "from_the_starting_surface": [{"leaves_as": "SiH(g)", "its_unpaired_electrons_in_r²SCAN+rVV10": 1, "energy_eV": {"r²SCAN+rVV10": 8.94, "RPBE": 7.86, "rev-vdW-DF2": 8.6, "HSE06": 8.72}, "methods_on_the_sign": "they agree", "bonds_cut": {"C–Si": 3, "Si–H": 2}, "net_bonds_gained_by_the_rest": {"C–H": 1}, "its_ligands": "It had 1 of its 1 ligand, but by the net change it left 1 of those behind, and took 1 from other atoms.", "atoms_tried": 1, "largest_move_of_the_rest_Å": 1.93}]}, "the_modified_layer": {"about": "All in r²SCAN+rVV10, as means over each group. For the surface's own atoms, two numbers are the values before and after the modification. Bonds are judged by distance. A back bond joins two of the starting surface's atoms, other than H and terminal groups, and counts as broken once it's 25% longer or another atom has gone into it. ICOHP (more negative for a stronger covalent bond, and not a bond energy) and the bond order ICOBI come from our DFT code's own, still provisional projection, and compare only between bonds of the same elements. Bader's charges are left out where their basins are in doubt. Löwdin's depend on the projection, and show only trends. The starting surface already has atoms like the added ones, so which count as added, here and in the structure, goes only by matching their places, and differs from the net change. That also counts any contact that has only slipped across our limit for a bond, with hardly a move.", "added_atoms": [{"atoms": "10 H, bonded to 1 C", "height_over_those_Å": 0.31, "Bader_charge_e": 0.02, "Löwdin_charge_e": 0.2, "H–C": {"length_Å": 1.093, "ICOHP_eV": -8.5, "ICOBI": 0.92}}, {"atoms": "2 H, bonded to 1 Si", "height_over_those_Å": -0.03, "Bader_charge_e": -0.68, "Löwdin_charge_e": -0.07, "H–Si": {"length_Å": 1.483, "ICOHP_eV": -5.96, "ICOBI": 0.97}}], "net_change_in_the_count_of_H_atoms, by_their_bonds_to_atoms_other_than_H": {"H on C": 11, "H on Si": 1}, "lowest_and_highest_added_atom_over_the_starting_top_Å": [-1.73, 2.13], "mean_distance_to_the_nearest_like_added_atom_Å": {"H": 1.93}, "the_surface's_atoms": [{"atoms": "5 C, bonded to 1 H of the added atoms", "rise_Å": 0.0, "Bader_charge_e": [-2.89, -2.19], "change_of_Löwdin_charge_e": 0.07, "back_bonds_an_atom": {"before": 4.0, "kept": 3.0, "broken": 1.0}, "kept_back_bonds": {"to": "Si", "length_Å": [1.883, 1.871], "ICOHP_eV": [-7.08, -7.25], "ICOBI": [0.839, 0.852]}}, {"atoms": "1 lifted C, bonded to 2 H of the added atoms", "rise_Å": 2.52, "Bader_charge_e": [-2.89, -0.77], "change_of_Löwdin_charge_e": 0.26, "back_bonds_an_atom": {"before": 4.0, "kept": 0.0, "broken": 4.0, "new": {"Si": 1.0}}}, {"atoms": "1 lifted C, bonded to 3 H of the added atoms", "rise_Å": 3.13, "Bader_charge_e": [-2.89, -0.75], "change_of_Löwdin_charge_e": 0.29, "back_bonds_an_atom": {"before": 4.0, "kept": 1.0, "broken": 3.0}, "kept_back_bonds": {"to": "Si", "length_Å": [1.879, 1.874], "ICOHP_eV": [-7.02, -7.12], "ICOBI": [0.842, 0.959]}}, {"atoms": "1 lifted Si, bonded to 2 H of the added atoms", "rise_Å": 3.63, "Bader_charge_e": [2.87, null], "change_of_Löwdin_charge_e": -0.57, "back_bonds_an_atom": {"before": 3.0, "kept": 0.0, "broken": 3.0, "new": {"Si": 1.0}}}], "broken_back_bonds_in_the_cell": 12}, "levels_eV": {"about": "The edges are the highest filled and lowest empty levels on the mesh, from the vacuum over the top face. The whole slab's are often states of its untreated back, so the upper half's take only levels with a third or more of their weight above about the starting slab's middle, and can jump by 1 eV or more as a level crosses that share. They are a thin slab's, which may be surface states, and aren't the bulk's ionisation energy or electron affinity.", "edges": {"r²SCAN+rVV10": {"before": {"whole_slab": [-6.13, -3.29], "upper_half": [-6.39, -3.29]}, "after": {"whole_slab": [-5.58, -2.81], "upper_half": [-5.9, -2.81]}}, "HSE06": {"before": {"whole_slab": [-6.5, -3.08], "upper_half": [-6.76, -3.08]}, "after": {"whole_slab": [-5.97, -2.61], "upper_half": [-6.24, -2.61]}}}, "rise_of_the_vacuum_level_over_the_held_atoms'_potential": {"r²SCAN+rVV10": -0.57, "RPBE": -0.54, "rev-vdW-DF2": -0.56, "HSE06": -0.54}}, "other_structures": {"others_that_r²SCAN+rVV10_relaxed_to_within_0.01_to_0.2_eV_a_cell": 3, "some_with_other_sites_or_bonds (which needn't be the next lowest)": [{"r²SCAN+rVV10_energy_above_this_one_eV_a_cell": 0.21, "added_atoms": "8 H bonded to 1 C; 4 H bonded to 1 Si. Broken bonds of the surface's own: 9. New ones: 3."}, {"r²SCAN+rVV10_energy_above_this_one_eV_a_cell": 0.33, "added_atoms": "6 H bonded to 1 Si; 5 H bonded to 1 C; 1 H bonded to 1 C, with at least one of those over 0.6 Å above it. Broken bonds of the surface's own: 7. New ones: 1."}]}, "structure": {"about": "Relaxed in r²SCAN+rVV10, in Cartesian Å, and without its 60 deepest atoms.", "cell": [[10.652, 0.0, 0.0], [-5.326, 9.225, 0.0], [0.0, 0.0, 30.0]], "added": ["H -1.00 1.97 14.89", "H 2.51 5.05 14.87", "H 7.58 3.22 14.85", "H -2.16 6.72 13.59", "H -1.81 8.44 13.52", "H 3.28 5.70 13.42", "H 2.54 4.09 13.40", "H 3.56 4.72 11.09", "H 3.51 7.61 11.08", "H 2.09 3.86 11.08", "H 4.95 0.77 11.05", "H -0.22 8.37 11.03"], "others": ["H 7.76 1.21 16.17", "Si 8.18 1.86 14.90", "H 0.68 7.22 13.92", "H -0.32 5.07 13.88", "C 2.43 5.10 13.78", "H -3.48 7.89 13.62", "Si 0.80 5.88 13.31", "H 5.96 0.35 13.27", "H 2.74 8.42 13.26", "C -2.50 7.67 13.18", "Si 7.43 0.54 13.12", "H 2.66 1.52 12.79", "H 5.45 6.13 12.78", "H 5.41 3.09 12.77", "H 0.01 0.07 12.75", "H -2.59 4.50 12.71", "H -0.14 2.97 12.71", "Si -2.56 7.63 11.31", "Si 2.66 1.50 11.29", "Si 5.44 6.14 11.29", "Si 5.37 3.09 11.28", "Si -5.29 9.20 11.26", "Si -2.60 4.55 11.23", "Si -0.10 2.97 11.23", "Si 0.28 6.03 10.99", "Si 7.86 1.29 10.93", "C 4.54 7.65 10.68", "C -3.49 9.16 10.67", "C 4.56 4.64 10.66", "C 4.41 1.63 10.66", "C -3.47 6.11 10.65", "C 1.67 2.94 10.65", "C -0.80 7.54 10.63", "C 7.12 3.01 10.60", "C 9.71 1.43 10.59", "C -0.84 4.54 10.58", "Si 1.68 6.14 8.86", "Si 7.14 0.09 8.84", "Si 4.45 7.67 8.79", "Si 4.44 4.62 8.78", "Si 4.43 1.55 8.77", "Si 1.76 3.05 8.77", "Si -3.53 9.21 8.77", "Si -3.53 6.15 8.76", "Si -0.87 7.68 8.75", "Si 7.10 3.08 8.71", "Si -0.87 1.52 8.70", "Si -0.90 4.58 8.70", "C 2.64 7.69 8.25", "C 2.65 4.62 8.20", "C 5.35 0.02 8.18", "C 5.34 6.15 8.13", "C 2.66 1.53 8.13", "C -2.65 7.68 8.12", "C 5.34 9.20 8.12", "C 5.31 3.08 8.12", "C 7.98 4.61 8.10", "C 0.01 3.06 8.09", "C -0.03 6.14 8.08", "C 8.01 1.57 8.06"]}, "run_times": ["r²SCAN+rVV10 relaxation of the starting surface in our DFT code, with other functionals' single points (120 atoms): 1,669 s on 16 vCPUs (Intel Xeon).", "r²SCAN+rVV10 relaxations of a gas in our DFT code, with other functionals' single points, 6 runs (1 to 5 atoms): 29 to 682 s each on 8 vCPUs (AMD EPYC).", "relaxations with the treatment undone, on the learned potential PET-MAD-S (1.6): 31 s on 16 vCPUs (Intel Xeon 6975P-C).", "r²SCAN+rVV10 relaxations of the surfaces that products leave behind, in our DFT code, with other functionals' single points, 4 runs (118 to 128 atoms): 731 to 3,488 s each on 16 vCPUs (AMD EPYC, AMD EPYC 9755, Intel Xeon).", "HSE06 single points in our DFT code, from r²SCAN+rVV10's states (120 atoms): 1,717 s on 32 vCPUs (Intel Xeon).", "HSE06 single points in our DFT code, from r²SCAN+rVV10's states, 2 runs (118 to 132 atoms): 40 to 97 s each on one H100.", "basin hopping on the learned potentials PET-MAD-XS and PET-MAD-S (1.6), 3 runs (132 atoms): 4,068 to 4,984 s each on 16 vCPUs (AMD EPYC).", "random changes to structures, with no calculation, 2 runs: 8 to 9 s each on 4 vCPUs (AMD EPYC).", "relaxations with a learned potential, and not DFT, 3 runs (132 atoms): 3 to 30 s each on one shared H100.", "r²SCAN+rVV10 relaxations of a coverage's candidates in our DFT code, with other functionals' single points, 2 runs (132 atoms): 780 to 5,200 s each on 16 vCPUs (AMD EPYC, Intel Xeon)."]}